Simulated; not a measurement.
{"formula": "As2Se2S", "space_group": "C2/m", "property": "spin–orbit splittings at the band edges", "method": {"name": "r²SCAN with spin–orbit coupling", "program": "dft", "known_error": "In our tests on 11 semiconductors with no atom heavier than tellurium, r²SCAN's split-off energies were typically 5% under the measured ones (in Carrier and Wei, arXiv:cond-mat/0403409), while its gaps are usually too narrow, and its spin splittings have had only one test against measurement (Sakano et al., arXiv:1205.3005)."}, "notes": ["The bands, and so the gap, were made self-consistent with spin–orbit coupling, with no atom moved.", "The crystal has an inversion, which with time reversal keeps every level twofold, so no band's spins are split.", "Coordinates of k are in the reciprocal axes of the conventional cell."], "caution": "The crystal's structure or ground state is in some doubt; see the notes after the results.", "values": {"r²SCAN_gap_without_the_coupling_eV": 0.88, "r²SCAN_gap_with_the_coupling_eV": 0.85, "valence_top_at": "near k = (0.01, 0.03, 0)", "conduction_bottom_at": "Γ", "valence_spin_splitting_meV": 0, "valence_spin_splitting_coefficient_α_eV_Å": 0, "conduction_spin_splitting_meV": 0, "conduction_spin_splitting_coefficient_α_eV_Å": 0}, "measured": ["Measured on As40S20Se40 (amorphous): optical gap 1.94 eV.", "Measured on As2SSe2 (amorphous): optical gap 1.62 eV (298 K, photon energy where absorption coefficient is about 8 cm-1, optical transmission).", "Measured on As2SSe2 (amorphous): optical gap 1.62 eV (298 K, glass; edge at 15% transmission, 0.178 cm thick (absorption about 8 cm-1), optical transmission)."], "structure": {"cell": {"a": 20.328, "b": 3.684, "c": 6.697, "beta": 108.7}, "sites": [["As", "4i", 0.1452, 0, 0.3189], ["As", "4i", 0.3272, 0, 0.1258], ["Se", "4i", 0.0879, 0, 0.9375], ["Se", "4i", 0.4243, 0, 0.597], ["S", "4i", 0.2545, 0, 0.7811]], "relaxed_in": "r²SCAN+rVV10", "starting_structure": "a calculated one from the Alexandria database"}, "ground_state": {"method": "r²SCAN+rVV10", "program": "dft", "energy_above_hull_meV_per_atom": 39, "magnetic_order": "none"}, "notes_on_the_results": {"notes": ["Without the coupling, neither edge is a threefold level that lies clear of the other bands, so no split-off energy is given.", "The remaining notes are on the crystal's structure and ground state.", "The crystal's relaxation moved far from the starting structure.", "Another structure of this formula, one from our own calculations in space group P1, whose strongest bonds, judged by their lengths, form layers, lies 38 meV per atom below the crystal.", "At its size, the gap in r²SCAN+rVV10 is typically 20 to 40% too narrow, by our tests, and can be under half the real one."]}, "run_times": {"this_property": ["r²SCAN single point, 2 runs (10 atoms): 7 s (36 k-points) and 19 s (160 k-points) on 4 vCPUs (AMD EPYC).", "r²SCAN single point with band energies (10 atoms, 135 k-points, bands at 138 k-points): 9 s on 16 vCPUs (AMD EPYC).", "r²SCAN single point with band energies, 2 runs (10 atoms, 135 k-points): 11 s (bands at 16 k-points) and 13 s (bands at 15 k-points) on 4 vCPUs (AMD EPYC).", "r²SCAN+SOC single point with band energies (10 atoms, 60 k-points, with a search for the band edges over many further k-points): 13 s on 16 vCPUs (AMD EPYC).", "Together these used 9.2 vCPU-minutes."]}}